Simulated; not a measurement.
{"what": "Modifying a surface, as before an etch: added O, on bare NiAl(110)", "coverage": "24 O atoms in the cell, which is 26.0 per nm², or 3 for each (1×1) cell of the unreconstructed face", "series": "The coverage changes, through 1, 4, 8, 12, 16 and 24 in the cell.", "method": "Plane-wave PAW DFT in our DFT code, with a smooth cutoff centred on 570 eV, a Γ-centred 3×3 mesh, a dipole correction, and Gaussian smearing of 0.2 eV, extrapolated to zero. Slabs and gases were relaxed in r²SCAN+rVV10. RPBE and rev-vdW-DF2 are single points on the r²SCAN+rVV10 structures and lattice, and of those only rev-vdW-DF2 has dispersion. The cell keeps the untreated lattice, so a modified layer can be strained. Energies have no zero-point, thermal or spin–orbit terms, and none is a barrier. Each slab's energy had a search for lower electronic states, spin-polarised ones included. Each gas is the lowest of a few shapes, in each functional's own lowest spin, which needn't be the measured ground state.", "starting_surface": "Al₃₂Ni₃₂, over 92.4 Å². The slab was cut from the bulk crystal, with 4 atomic layers. The lowest 2 are held at the bulk's places.", "search": "Basin hopping with short anneals, on the learned potentials PET-MAD-XS and PET-MAD-S (1.6), which have no spin, tried 19,093 structures, with the added atoms on the surface, in its bonds and beneath it. From the lowest, 400 more were tried on another learned potential. The lowest structures at a neighbouring coverage (after a further search) were also tried here, first on a learned potential. The structure shown was missed by this coverage's own search, and found by a further search from a neighbouring coverage's lowest. The surface's own atoms could move, but none was added or lost. A structure didn't count if a molecule had come off, if two like added atoms had bonded, if one lay among the held atoms, or if it stood over 6 Å above the starting top. DFT calculated 24 of them and relaxed 12, with PET-MAD-S choosing the optimiser's steps. DFT ranked them without spin, apart from the few that had a search for lower states, and then tried 19 of the others again with spin. The lowest in this cell needn't be the real surface's form, nor one that it can reach.", "known_errors": "This kind's check against measurements passed for structures, and missed for energies and levels. In r²SCAN+rVV10, 25 bond lengths of adatoms on metals, Si and Ge were off by a mean 1.3% (0.03 Å), and the commonest site was right in all 30 layers, though for I on Ni(100) the lowest structure was a rebuilt one, and not the measured overlayer. It overbound H, O, Cl and I on metals by a mean 12% of the bond to the free atom (0.41 eV in 14 cases, against a mark of 8%), and by 28% in the four with a halogen. On those 14, rev-vdW-DF2 erred by 12% and RPBE by 5%. They take the lowest calculated coverage, which can be below the measured one. In r²SCAN+rVV10, eight changes of a work function, ionisation energy or electron affinity were off by a mean 38% (0.51 eV, against a mark of 25%), and 11 of 12 measured signs were right. The largest error was 87% (2.6 eV), for O on diamond, where the search found a rebuilt layer that the real surface needn't have. Against nine measured enthalpies of reactions among main-group gases, the bare electronic energies were off by a mean 2% (0.16 eV) in r²SCAN+rVV10, 8% in RPBE, 5% in rev-vdW-DF2 and 2% in HSE06. Against four of tungsten's fluorides, which also lack spin–orbit coupling, r²SCAN+rVV10 overbound by a mean 7% (0.9 eV). Removal energies haven't been checked against measurements, and aren't etch rates. They can jump by several eV between coverages, with how well the hole heals. Of about 1,600 whose remaining atoms another calculation also reached, a fifth were over 10% lower with the rest in its lowest known form. RPBE's removal energies can be far below the others'. In one test each on Si, TiN and HfO₂, relaxing the slabs in RPBE at its own volume raised them by 1, 5 and 19% (up to 0.65 eV), which closed under a fifth of that difference. A second search, twice as hard and from another seed, ended over 0.05 eV a cell above or below the first in 3 of 78 plain overlayers, and in 33 of 76 rebuilt layers. Those 33 differed by a median 3% of the mean reaction energy (0.04 eV), and four by over 10%. On the same structures and one k-point, VASP differed from our DFT code by a mean 0.7% in both 173 reaction energies (0.01 eV) and 100 removal energies (0.03 eV). Lower structures can still have been missed. A rebuilt layer's shift of levels depends on the structure that its search ended in, which all the methods share. In 76 such layers a second search moved it by a mean 22% (0.24 eV) in r²SCAN+rVV10, and by up to 2 eV, with a change of sign. It moved 78 plain overlayers' shifts by a mean 4%, and seven of those by 0.05 to 0.5 eV.", "doubts": ["Some of these results are doubtful; see the notes after them."], "lowest_structure_in_r²SCAN+rVV10": "Back bonds broken in the cell: 94. Added atoms that lie beneath a neighbour: 15. Atoms other than H, N, O, S and halogens that lie over 1.2 Å from the starting places that they best match: 14 Al (up to 6.0 Å; 8 lifted by over 1.5 Å, and at most 5.8) and 8 Ni (up to 2.6 Å). With so many moved, another matching of the atoms could give far fewer broken and new bonds. New bonds among the surface's own atoms: 34 Ni–Ni and 1 Al–Ni.", "reaction_energies_eV (negative is downhill)": [{"reaction": "1/2 O₂(g) → O(surface)", "mean_from_the_starting_surface": {"r²SCAN+rVV10": -4.15, "RPBE": -3.4, "rev-vdW-DF2": -3.96}, "methods_on_its_sign": "they agree", "mean_from_16_to_24_in_the_cell": {"r²SCAN+rVV10": -4.09, "RPBE": -3.19, "rev-vdW-DF2": -3.75}}, {"reaction": "O(g) → O(surface)", "mean_from_the_starting_surface": {"r²SCAN+rVV10": -6.98, "RPBE": -6.29, "rev-vdW-DF2": -7.04}, "methods_on_its_sign": "they agree"}, {"reaction": "H₂O(g) → O(surface) + H₂(g)", "mean_from_the_starting_surface": {"r²SCAN+rVV10": -1.66, "RPBE": -1.04, "rev-vdW-DF2": -1.54}, "methods_on_its_sign": "they agree"}], "taking_off_an_atom": {"about": "The energy to take one atom of the surface into the gas, alone or with ligands from within 5 Å. PET-MAD-S ranked up to 12 unlike atoms that have enough within that reach, mostly with only their own and the nearest others, and DFT relaxed what the easiest of those left behind. That had no further search, so each value is an upper bound on its reaction's energy in this cell. A lone atom was taken from a modified site. Bonds and moves are net changes, since a like atom can drop into the hole. Only these products were tried.", "from_this_surface": [{"leaves_as": "Ni(g)", "its_unpaired_electrons_in_r²SCAN+rVV10": 2, "energy_eV": {"r²SCAN+rVV10": 5.43, "RPBE": 4.61, "rev-vdW-DF2": 5.52}, "methods_on_the_sign": "they agree", "bonds_cut": {"Ni–Ni": 5, "Al–Ni": 2, "Ni–O": 1}, "atoms_tried": 5, "largest_move_of_the_rest_Å": 0.32, "doubts": ["Some of these results are doubtful; see the notes after them."], "notes_on_the_results": {"doubts": ["In RPBE the program warned of: unconfirmed state.", "In rev-vdW-DF2 the program warned of: unconfirmed state."]}}, {"leaves_as": "NiO(g)", "its_unpaired_electrons_in_r²SCAN+rVV10": 2, "energy_eV": {"r²SCAN+rVV10": 7.5, "RPBE": 5.72, "rev-vdW-DF2": 6.89}, "methods_on_the_sign": "they agree", "bonds_cut": {"Ni–Ni": 6, "Al–Ni": 3, "Ni–O": 2, "Al–O": 2}, "net_bonds_gained_by_the_rest": {"Al–Ni": 3}, "its_ligands": "It had none of its 1 ligand, and took 1 from other atoms.", "atoms_tried": 10, "largest_move_of_the_rest_Å": 0.45, "doubts": ["Some of these results are doubtful; see the notes after them."], "notes_on_the_results": {"doubts": ["In RPBE the program warned of: unconfirmed state.", "In rev-vdW-DF2 the program warned of: unconfirmed state."]}}, {"leaves_as": "AlO(g)", "its_unpaired_electrons_in_r²SCAN+rVV10": 1, "energy_eV": {"r²SCAN+rVV10": 8.17, "RPBE": 6.82, "rev-vdW-DF2": 7.79}, "methods_on_the_sign": "they agree", "bonds_cut": {"Al–Ni": 2, "Al–Al": 1, "Al–O": 5}, "net_bonds_gained_by_the_rest": {"Ni–Ni": 1, "Ni–O": 1, "Al–Ni": 1, "Al–Al": 1}, "its_ligands": "It had 1 of its 1 ligand already.", "atoms_tried": 9, "largest_move_of_the_rest_Å": 1.15, "doubts": ["Some of these results are doubtful; see the notes after them."], "notes_on_the_results": {"doubts": ["In rev-vdW-DF2 the program warned of: unconfirmed state."]}}], "from_the_starting_surface": [{"leaves_as": "Ni(g)", "its_unpaired_electrons_in_r²SCAN+rVV10": 2, "energy_eV": {"r²SCAN+rVV10": 5.87, "RPBE": 5.21, "rev-vdW-DF2": 5.91}, "methods_on_the_sign": "they agree", "bonds_cut": {"Al–Ni": 6}, "atoms_tried": 1, "largest_move_of_the_rest_Å": 0.11}]}, "the_modified_layer": {"about": "All in r²SCAN+rVV10, as means over each group. For the surface's own atoms, two numbers are the values before and after the modification. Bonds are judged by distance. A back bond joins two of the starting surface's atoms, other than H and terminal groups, and counts as broken once it's 25% longer or another atom has gone into it. ICOHP (more negative for a stronger covalent bond, and not a bond energy) and the bond order ICOBI come from our DFT code's own, still provisional projection, and compare only between bonds of the same elements. Bader's charges are left out where their basins are in doubt. Löwdin's depend on the projection, and show only trends.", "added_atoms": [{"atoms": "9 O, bonded to 3 Al, with at least one of those over 0.6 Å above it", "height_over_those_Å": 0.15, "Bader_charge_e": -1.73, "Löwdin_charge_e": -0.85, "O–Al": {"length_Å": 1.801, "range_Å": [1.73, 1.91], "ICOHP_eV": -5.59, "ICOBI": 0.5}}, {"atoms": "6 O, bonded to 3 Al", "height_over_those_Å": 0.33, "Bader_charge_e": -1.73, "Löwdin_charge_e": -0.83, "O–Al": {"length_Å": 1.805, "range_Å": [1.73, 1.97], "ICOHP_eV": -5.67, "ICOBI": 0.52}}, {"atoms": "4 O, bonded to 2 Al and 1 Ni, with at least one of those over 0.6 Å above it", "height_over_those_Å": 0.02, "Bader_charge_e": -1.61, "Löwdin_charge_e": -0.88, "O–Al": {"length_Å": 1.776, "range_Å": [1.74, 1.87], "ICOHP_eV": -6.39, "ICOBI": 0.6}, "O–Ni": {"length_Å": 2.01, "range_Å": [1.97, 2.05], "ICOHP_eV": -1.75, "ICOBI": 0.24}}, {"atoms": "3 O, bonded to 2 Al", "height_over_those_Å": 0.82, "Bader_charge_e": -1.68, "Löwdin_charge_e": -0.88, "O–Al": {"length_Å": 1.682, "ICOHP_eV": -7.44, "ICOBI": 0.77}}, {"atoms": "2 O, bonded to 2 Al and 2 Ni, with at least one of those over 0.6 Å above it", "height_over_those_Å": 0.33, "Bader_charge_e": -1.55, "Löwdin_charge_e": -0.85, "O–Al": {"length_Å": 1.797, "range_Å": [1.77, 1.82], "ICOHP_eV": -5.97, "ICOBI": 0.5}, "O–Ni": {"length_Å": 1.991, "range_Å": [1.96, 2.03], "ICOHP_eV": -1.53, "ICOBI": 0.19}}], "lowest_and_highest_added_atom_over_the_starting_top_Å": [-0.7, 4.67], "mean_distance_to_the_nearest_like_added_atom_Å": {"O": 2.65}, "the_surface's_atoms": [{"atoms": "2 lifted Al, bonded to 3 O of the added atoms", "rise_Å": 2.01, "Bader_charge_e": [2.0, 2.3], "change_of_Löwdin_charge_e": 1.19, "back_bonds_an_atom": {"before": 8.0, "kept": 3.0, "broken": 5.0}, "kept_back_bonds": {"to": "Ni", "length_Å": [2.412, 2.587], "ICOHP_eV": [-1.39, -1.64], "ICOBI": [0.211, 0.26]}}, {"atoms": "7 Al, bonded to 4 O of the added atoms", "rise_Å": 0.95, "Bader_charge_e": [1.51, 2.57], "change_of_Löwdin_charge_e": 1.61, "back_bonds_an_atom": {"before": 6.0, "kept": 0.9, "broken": 5.1}, "kept_back_bonds": {"to": "Ni", "length_Å": [2.533, 3.014], "ICOHP_eV": [-1.22, -0.41], "ICOBI": [0.203, 0.047]}}, {"atoms": "6 lifted Al, bonded to 4 O of the added atoms", "rise_Å": 4.36, "Bader_charge_e": [2.0, 2.55], "change_of_Löwdin_charge_e": 1.71, "back_bonds_an_atom": {"before": 8.0, "kept": 1.0, "broken": 7.0, "new": {"Al": 0.7}}, "kept_back_bonds": {"to": "Ni", "length_Å": [2.411, 2.695], "ICOHP_eV": [-1.39, -1.12], "ICOBI": [0.211, 0.165]}}, {"atoms": "1 Al, bonded to 5 O of the added atoms", "rise_Å": 1.41, "Bader_charge_e": [1.51, 2.58], "change_of_Löwdin_charge_e": 1.65, "back_bonds_an_atom": {"before": 6.0, "kept": 0.0, "broken": 6.0}}, {"atoms": "8 Ni, bonded to 1 O of the added atoms", "rise_Å": -1.41, "Bader_charge_e": [-1.79, -0.02], "change_of_Löwdin_charge_e": -0.01, "size_of_the_Hirshfeld_moment_μB": [0, 0.7], "back_bonds_an_atom": {"before": 6.5, "kept": 1.5, "broken": 5.0, "new": {"Ni": 5.8}}, "kept_back_bonds": {"to": "Al", "length_Å": [2.45, 2.647], "ICOHP_eV": [-1.34, -1.2], "ICOBI": [0.211, 0.181]}}], "broken_back_bonds_in_the_cell": 94, "the_cell's_net_and_summed_absolute_moments_μB": {"after": [7.93, 8.7]}}, "levels_eV": {"work_function_before_and_after": {"r²SCAN+rVV10": [4.87, 6.01], "RPBE": [4.62, 5.73], "rev-vdW-DF2": [4.89, 6.13]}, "its_change": {"r²SCAN+rVV10": 1.14, "RPBE": 1.11, "rev-vdW-DF2": 1.25}}, "other_structures": {"others_that_r²SCAN+rVV10_relaxed_to_within_0.01_to_0.2_eV_a_cell": 3, "some_with_other_sites_or_bonds (which needn't be the next lowest)": [{"r²SCAN+rVV10_energy_above_this_one_eV_a_cell": 0.03, "added_atoms": "10 O bonded to 3 Al, with at least one of those over 0.6 Å above it; 5 O bonded to 2 Al and 1 Ni, with at least one of those over 0.6 Å above it; 5 O bonded to 3 Al; 3 O bonded to 2 Al; 1 O bonded to 1 Al and 3 Ni, with at least one of those over 0.6 Å above it. Broken bonds of the surface's own: 98. New ones: 44."}, {"r²SCAN+rVV10_energy_above_this_one_eV_a_cell": 0.44, "added_atoms": "12 O bonded to 3 Al, with at least one of those over 0.6 Å above it; 4 O bonded to 2 Al; 4 O bonded to 2 Al and 1 Ni, with at least one of those over 0.6 Å above it; 4 O bonded to 3 Al and 1 Ni, with at least one of those over 0.6 Å above it. Broken bonds of the surface's own: 100. New ones: 44."}]}, "structure": {"about": "Relaxed in r²SCAN+rVV10, in Cartesian Å, and without its 32 deepest atoms.", "cell": [[11.43, 0.0, 0.0], [-5.715, 8.082, 0.0], [0.0, 0.0, 26.0]], "added": ["O 4.29 3.29 12.81", "O 1.52 4.50 12.31", "O 7.05 4.50 12.31", "O -1.43 5.01 11.37", "O 4.29 5.06 10.94", "O 5.73 2.92 10.32", "O 2.85 2.92 10.32", "O 0.06 2.96 10.32", "O 8.52 2.96 10.32", "O 0.40 5.68 9.89", "O -3.25 5.68 9.89", "O -1.43 7.39 8.94", "O 5.71 6.67 8.87", "O 2.86 6.67 8.87", "O 10.00 1.11 8.80", "O 1.48 1.01 8.72", "O 7.09 1.01 8.72", "O -1.43 4.27 8.36", "O 4.29 1.60 8.27", "O 4.29 4.38 8.24", "O 1.54 3.93 8.06", "O 7.03 3.93 8.06", "O -3.54 6.86 7.43", "O 0.68 6.86 7.43"], "others": ["Al 3.04 3.94 11.86", "Al 5.53 3.94 11.86", "Al -3.09 4.54 11.26", "Al 0.23 4.54 11.26", "Al -1.43 5.73 9.54", "Al -1.43 2.81 9.37", "Al 4.29 5.76 9.33", "Al 4.29 3.00 9.31", "Al 7.11 2.68 9.31", "Al 1.46 2.68 9.31", "Al 7.15 5.64 8.50", "Al 1.42 5.64 8.50", "Al 5.57 0.26 8.08", "Al 3.00 0.26 8.08", "Al -0.02 0.21 8.04", "Al 8.59 0.21 8.04", "Ni -1.43 3.95 6.34", "Ni 4.29 3.98 6.23", "Ni 1.48 3.89 6.10", "Ni 7.09 3.89 6.10", "Ni 4.29 8.01 5.99", "Ni -4.39 7.96 5.96", "Ni 1.53 7.96 5.96", "Ni -0.03 1.92 5.89", "Ni 8.61 1.92 5.89", "Ni 2.91 1.87 5.88", "Ni 5.66 1.87 5.88", "Ni -2.87 5.90 5.86", "Ni 0.01 5.90 5.86", "Ni 2.94 5.97 5.84", "Ni 5.63 5.97 5.84", "Ni -1.43 7.97 5.83"]}, "notes_on_the_results": {"doubts": ["In RPBE the program warned of: unconfirmed state.", "In rev-vdW-DF2 the program warned of: unconfirmed state."]}, "run_times": ["r²SCAN+rVV10 relaxation of the starting surface in our DFT code, with other functionals' single points (64 atoms): 1,199 s on 16 vCPUs (AMD EPYC).", "r²SCAN+rVV10 relaxations of a gas in our DFT code, with other functionals' single points, 7 runs (1 to 3 atoms): 29 to 1,726 s each on 8 vCPUs (AMD EPYC).", "relaxations with the treatment undone, on the learned potential PET-MAD-S (1.6): 14 s on 32 vCPUs (AMD EPYC 9755).", "r²SCAN+rVV10 relaxations of the surfaces that products leave behind, in our DFT code, with other functionals' single points, 2 runs (63 to 86 atoms): 813 to 4,872 s each on 32 vCPUs (AMD EPYC, Intel Xeon).", "basin hopping on the learned potentials PET-MAD-XS and PET-MAD-S (1.6), 3 runs (88 atoms): 1,265 to 2,478 s each on 16 vCPUs (AMD EPYC, Intel Xeon).", "random changes to structures, with no calculation, 2 runs: 5 to 9 s each on 4 vCPUs (AMD EPYC, Intel Xeon).", "relaxations with a learned potential, and not DFT, 3 runs (88 atoms): 1 to 42 s each on one shared H100.", "r²SCAN+rVV10 relaxations of a coverage's candidates in our DFT code, with other functionals' single points, 4 runs (88 atoms): 2,169 to 13,965 s each on 32 vCPUs (AMD EPYC, Intel Xeon, Intel Xeon 6975P-C)."]}